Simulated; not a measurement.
{"formula": "Gd5Y11O24", "space_group": "P1", "property": "surface energy and band edges", "of": {"face": "(0 0 1)", "terminations": ["GdO3, with Gd2YO3 at 0.28 Å beneath it as cut", "YO2, with Y2O2 at 0.27 Å beneath it as cut"]}, "method": {"name": "r²SCAN on a slab, with HSE06 for the band edges that are marked so", "program": "dft", "known_error": "Magnets with a gap are untested, and on ten faces of other crystals ionisation energies were on average 0.8 eV too low in r²SCAN and 0.4 eV off in HSE06, and up to 1.7 and 1.1 too low."}, "notes": ["The slab was started in the crystal's magnetic order, and no other was tried at the face.", "The band edges are the crystal's own, and leave out the face's states in the gap, which either side may hold.", "The moments are sizes, for each element's outermost atoms, however deep those lie. Each is within a sphere whose radius is about 0.4 of its atom's shortest bond, so a change in that bond at the face changes the value by that alone.", "The cut breaks 8.7 Y–O (2.25 to 2.33 Å) and 6.2 Gd–O (2.28 to 2.38 Å) bonds per nm², for the two new faces together.", "The slab's two sides differ, so its energy and stress are their means, and any pair of numbers is in the order of the terminations.", "The slab's atoms weren't shaken in DFT, so any distortion that orders the orbitals at the face may have been missed. In our tests with a U on six faces whose ions have a choice of orbitals, shaking lowered two surface energies, by 12 and 23%.", "The slab is bare and stoichiometric. A learned potential (PET-OMat, with Tb for Gd) chose its cut and starting positions, from which r²SCAN relaxed it, with its middle held. A reconstruction may have been missed.", "The remaining notes are on the crystal's structure and ground state.", "The gap in r²SCAN is typically 20 to 30% too narrow, by our tests.", "r²SCAN can choose the wrong magnetic order, or give one to a crystal that really has none."], "caution": "Some of these results are doubtful; see the notes after them.", "structure": {"cell": {"a": 9.228, "b": 9.244, "c": 9.245, "alpha": 109.54, "beta": 109.39, "gamma": 109.44}, "sites": [["Gd", "1a", 0, 0, 0], ["Gd", "1a", 0.0315, 0.749, 0.2183], ["Gd", "1a", 0.3143, 0.7803, 0.0315], ["Gd", "1a", 0.7489, 0.2802, 0.9668], ["Gd", "1a", 0.8125, 0.7807, 0.5308], ["Y", "1a", 0.0319, 0.2493, 0.716], ["Y", "1a", 0.065, 0.5633, 0.5007], ["Y", "1a", 0.2503, 0.2829, 0.4686], ["Y", "1a", 0.2818, 0.0312, 0.7486], ["Y", "1a", 0.283, 0.5313, 0.2512], ["Y", "1a", 0.4971, 0.4965, 0.9981], ["Y", "1a", 0.5307, 0.8125, 0.7818], ["Y", "1a", 0.5318, 0.3134, 0.2823], ["Y", "1a", 0.5645, 0.0647, 0.4996], ["Y", "1a", 0.7793, 0.5295, 0.7479], ["Y", "1a", 0.782, 0.032, 0.2505], ["O", "1a", 0.011, 0.3024, 0.4891], ["O", "1a", 0.0134, 0.488, 0.2212], ["O", "1a", 0.0224, 0.0033, 0.2646], ["O", "1a", 0.0449, 0.8022, 0.4822], ["O", "1a", 0.0487, 0.7673, 0.9748], ["O", "1a", 0.055, 0.0452, 0.7913], ["O", "1a", 0.2385, 0.4962, 0.9794], ["O", "1a", 0.2532, 0.2635, 0.2114], ["O", "1a", 0.2717, 0.7927, 0.7793], ["O", "1a", 0.2926, 0.2701, 0.7174], ["O", "1a", 0.3157, 0.8015, 0.2938], ["O", "1a", 0.3243, 0.5628, 0.5211], ["O", "1a", 0.5089, 0.0179, 0.7049], ["O", "1a", 0.5105, 0.2914, 0.5208], ["O", "1a", 0.5167, 0.2577, 0.0189], ["O", "1a", 0.5449, 0.0649, 0.2408], ["O", "1a", 0.5501, 0.5704, 0.2779], ["O", "1a", 0.5549, 0.7594, 0.0105], ["O", "1a", 0.7365, 0.7567, 0.7376], ["O", "1a", 0.7474, 0.5405, 0.9865], ["O", "1a", 0.7709, 0.9916, 0.4775], ["O", "1a", 0.7888, 0.0697, 0.0213], ["O", "1a", 0.8123, 0.5172, 0.5094], ["O", "1a", 0.8236, 0.3031, 0.7574]], "relaxed_in": "r²SCAN", "starting_structure": "a guess, made by putting other elements into another crystal's structure, and relaxing or resizing it with learned potentials", "slab": {"atoms": 120, "thickness_A": 22.7, "surface_cell": {"a": 9.23, "b": 9.24, "gamma": 109.4}}}, "values": {"mean_surface_energy_J_per_m2": 1.29, "ionisation_energy_eV": [4.82, 5.14], "electron_affinity_eV": [0.52, 0.84], "ionisation_energy_hse06_eV": [5.55, 5.9], "electron_affinity_hse06_eV": [0.12, 0.47], "filled_surface_states_above_valence_top_eV": 0.35, "empty_surface_states_below_conduction_bottom_eV": 0.77, "mean_tensile_surface_stress_averaged_over_directions_N_per_m": 0.3, "outer_atoms_move_out_from_slab_middle_A": [{"Gd": -0.16, "O": -0.09}, {"O": -0.06, "Y": -0.21}], "moment_within_spheres_of_topmost_atoms_μB": [{"Gd": 6.77}, {"Gd": 6.83}], "their_moment_within_spheres_in_the_crystal_μB": [{"Gd": 6.85}, {"Gd": 6.85}]}, "ground_state": {"method": "r²SCAN", "program": "dft", "energy_above_hull_meV_per_atom": 1, "magnetic_order": "ferrimagnetic", "kind_of_order_is_decided_in_this_method": false}, "notes_on_the_results": {"notes": ["The lowest of the face's empty states lies only 1.29 eV under the lower of the two vacuum levels. If it's on that side, it may reach well outside the face.", "Another cut of this face gives 1.31 J/m², as the mean of its two sides.", "The remaining notes are on the crystal's structure and ground state.", "The magnetic order is undecided, since the lowest states are too close to rank with confidence.", "The gap depends on the order: in r²SCAN and on the same k-points, another state, with opposed spins and no net moment, has a gap that is 0.05 eV wider."]}, "run_times": {"this_property": ["The learned potential PET-OMat, first guess at the structure, which DFT may not use (40 atoms): 13 s on 4 vCPUs (AMD EPYC).", "The learned potential PET-OMat, screening and relaxations of candidate slabs, 4 runs: from 84 s (at most 96 atoms, 1 face) to 4.8 min (at most 200 atoms, 7 faces) on 16 vCPUs (AMD EPYC), summing to 12 min.", "r²SCAN single point, 23 runs (spin-polarised): from 49 s (40 atoms, 32 k-points) to 11 min (240 atoms, 4 k-points, cell with vacuum) on 16 vCPUs (AMD EPYC), summing to 71 min.", "r²SCAN relaxation in a fixed cell, 9 runs (4 k-points, spin-polarised, cell with vacuum): from 1.8 min (80 atoms, 4 steps) to 7.6 min (160 atoms, 5 steps) on 16 vCPUs (AMD EPYC), summing to 28 min.", "r²SCAN relaxation in a fixed cell (240 atoms, 4 k-points, spin-polarised, cell with vacuum, 5 steps): 8.8 min on 32 vCPUs (AMD EPYC).", "r²SCAN single point with band energies, 7 runs (spin-polarised): from 20 s (40 atoms, 2×2×2 k-mesh, bands at 1 k-point) to 28 min (240 atoms, 4 k-points, bands at 14 k-points, cell with vacuum) on 16 vCPUs (AMD EPYC), summing to 60 min.", "HSE06 single point with band energies (40 atoms, 2×2×2 k-mesh, bands at 1 k-point, spin-polarised): 76 s on 32 vCPUs (AMD EPYC).", "HSE06 single point, 5 runs (spin-polarised, cell with vacuum): from 4.7 min (80 atoms, 4 k-points) to 6.6 min (160 atoms, 1 k-point) on 16 vCPUs (AMD EPYC), summing to 26 min.", "Together these used 58 vCPU-hours.", "These runs were for 5 cuts of its faces together."]}}